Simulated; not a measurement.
{"formula": "CaTi2O5", "space_group": "Pbam", "property": "point defect", "of": {"defect": "interstitial O"}, "method": {"name": "r²SCAN supercell at one k-point, searched from several starting structures in PBEsol, corrected for its size, and set against HSE06's band edges", "program": "VASP 6.6.1, with our DFT code for the band edges and the permittivity, and pydefect 0.10.1 for the correction"}, "notes": ["Charges from +4 to −2 were calculated, in a supercell of 64 atoms whose images lie 9.6 Å apart. There, at one mean-value k-point, away from Γ, VASP relaxed 23 defect structures with PBEsol, and then, with r²SCAN, the best at each charge that the defect held. A relaxation stops, often at its first step in the second functional, once it is predicted to gain under 4 meV more in the first or 8 meV in the second, and that gain is counted. One that runs out of steps may have up to 50 meV left. The size correction (after Kumagai and Oba) uses a static permittivity of 15 to 44 by axis.", "The remaining notes are on the crystal's structure and ground state.", "In a wide-gap oxide of Ti, V, Nb, Ta, Mo or W, the gap in r²SCAN is typically 0 to 15% below the measured edge of absorption, by our tests."], "caution": "Some of these results are doubtful; see the notes after them.", "values": {"host_band_gap_eV": 4.29, "stable_charges": [3, 2, 0, -2], "further_charges_may_be_stable": true, "transition_levels": [{"charges": "+3/+2", "above_valence_band_eV": 0.71, "below_conduction_band_eV": 3.58}, {"charges": "+2/0", "above_valence_band_eV": 0.97, "below_conduction_band_eV": 3.32}, {"charges": "0/-2", "above_valence_band_eV": 2.35, "below_conduction_band_eV": 1.94}], "formation_energy_with_fermi_level_at_valence_band_top_eV": {"+3": -0.48, "+2": 0.23, "+1": 1.22, "0": 2.18, "-1": 4.75, "-2": 6.88}, "formation_energy_with_fermi_level_in_mid_gap_eV": 2.18, "growth_for_these_energies": {"favours_the_defect": "most", "chemical_potentials_from_elements_at_0_K_eV": {"O": -1.1}, "in_equilibrium_with": ["O₂ gas at 1000 K and 1 bar"]}, "opposite_growth": {"chemical_potentials_from_elements_at_0_K_eV": {"O": -4.23}, "in_equilibrium_with": ["solid CaTiO₃ from the Materials Project", "solid Ti₄O₇ from the Materials Project"], "adds_to_formation_energy_eV": 3.13}, "unpaired_electrons": {"+3": 1, "+2": 0, "0": 0, "-2": 0}, "capture_of_a_carrier": {"charge_before": -1, "captures": "electron", "zero_phonon_line_eV": 2.16, "relaxation_energy_eV": 1.43, "mean_phonon_energy_meV": 61, "huang_rhys_factor": 23.5, "classical_barrier_to_nonradiative_capture_eV": 0.09, "emission_peak_if_radiative_eV": null, "emission_width_at_300_K_eV": null}}, "structure": {"cell": {"a": 7.559, "b": 8.531, "c": 5.854}, "sites": [["Ca", "4g", 0.1362, 0.3353, 0], ["Ti", "4e", 0, 0, 0.2407], ["Ti", "4h", 0.1152, 0.6424, 0.5], ["O", "4f", 0, 0.5, 0.2871], ["O", "4g", 0.1566, 0.0564, 0], ["O", "4h", 0.1585, 0.0742, 0.5], ["O", "8i", 0.1046, 0.7946, 0.2606]], "relaxed_in": "r²SCAN", "starting_structure": "a guess, made by putting other elements into another crystal's structure, and relaxing or resizing it with learned potentials"}, "ground_state": {"method": "r²SCAN", "program": "our DFT code", "energy_above_hull_meV_per_atom": 0, "magnetic_order": "none"}, "notes_on_the_results": {"notes": ["Aligned by the mean electrostatic potential, HSE06's valence-band top lies 0.66 eV below r²SCAN's, and its conduction-band bottom 0.56 eV above r²SCAN's, whose gap is 3.07 eV with the supercell's settings. Unless it is said below, a deep level stays put while those edges move, so its depth changes by that edge's shift.", "The level (+2/0) takes more than one electron at once, but there the charge +1 lies 0.02 eV higher, so near that a negative U isn't shown. The level (0/−2) takes more than one electron at once (negative U), and there the charge −1 lies 0.22 eV higher.", "At a charge of −2, it has 2 Ti at 1.82 to 1.98 Å. At a charge of 0, it has 1 O at 1.48 Å, and one O atom has moved 0.7 Å away from it. At a charge of +2, it has 2 O at 1.47 Å. At a charge of +3, with one unpaired electron and 78% of the atoms' spin on three O, it has 2 O at 1.38 Å. At a charge of +4, it has 2 O at 1.39 Å.", "From its element at 0 K, whatever else that would form, it costs 1.10 eV less.", "At a charge of −1 the defect can capture an electron from the conduction-band bottom, which frees 2.16 eV. The atoms then move, by 2.3 amu^½ Å in mass-weighted distance, and give 1.43 eV to phonons, so the emission peaks at 0.73 eV. Of that relaxation, 0.39 eV is the correction for the cell's size, mostly for the ions' polarisation beyond it. The motion and its forces are only those within the cell. By the forces that set off that motion, the phonons' mean energy is 61 meV, and so the Huang–Rhys factor is 23. That makes the band 0.70 eV wide at half its height in the cold, and 0.76 eV at 300 K. The two states' parabolas cross 0.09 eV up, which is the classical barrier to capture without light. Any error in HSE06's gap passes into these energies. This capture is at the level (−1/−2), 2.14 eV above the valence-band top and 2.16 eV below the conduction-band bottom. That isn't among the levels above, since the state at a charge of −1 misses being stable by 0.22 eV where it comes nearest. In that state, with one unpaired electron and 60% of the atoms' spin on one O, it has 2 Ti at 1.99 to 2.05 Å, 1 O at 2.10 Å and 1 Ca at 2.51 Å. Stiff modes rule the phonons' mean energy, so the Huang–Rhys factor is a lower bound. By these energies so much of what the capture frees goes to phonons that it would hardly give light, so its peak and width are only for information. The electron is taken from its band's edge, though by this method it first traps itself in this crystal, by 0.43 eV, which would lower the zero-phonon line by as much. In our tests in GaN, this method's emission peaks were 0.15 to 0.9 eV too low.", "At a charge of +4, but for the move of the valence-band top to HSE06's, holes are bound hardly more deeply than in the perfect crystal, if at all, and may lie on the host. So that charge isn't counted. Whether a charge more positive than +3 is stable isn't known, since that turns on an energy that this method can't give.", "These numbers aren't settled, and are only for information. With the Fermi level at the valence-band top, the formation energy came out at −0.54 eV at a charge of +4. Counted from the valence-band top, the runs put the level (+4/+3) at 0.06 eV.", "O₂ is taken as no richer than at 1000 K and 1 bar, and all else is at 0 K. With the Fermi level less than 0.16 eV above the valence-band top, or less than 0.85 eV below the conduction-band bottom, its energy is below zero, so it would form until it had pushed the Fermi level back.", "By this method, the last hole at a charge of +3 is bound hardly more deeply, if at all, than one that traps itself in the perfect crystal, which gains 0.72 eV with its self-interaction avoided. So it may belong or pass to the host, and that charge may not be stable. Each charge's spin was chosen at a k-point that splits degenerate levels, and in PBEsol unless another came close there, so a higher one may be the true one. Only its likeliest places were calculated, so a lower one may have been missed. Only the nearest neighbours are listed, so longer bonds may be left out. In such a compound of Ti, HSE06's gap may be too wide as well as too narrow, and the levels' depths err with it. The edges' error also passes into the formation energies of charged states, and of those with a shallow or localised carrier."], "on_the_method": {"known_error": "This sort of defect wasn't checked systematically, but donors' levels deeper than 0.1 eV were 0.4 eV from measured ones on average, and anion vacancies' 0.6 eV; formation energies were 0.5 eV off for Schottky and Frenkel pairs, nearly all in halides, and a like calculation of neutral oxygen vacancies was 0.8 eV off."}}, "run_times": {"this_property": ["Our DFT code, r²SCAN single point (32 atoms, 24 k-points): 18 s on 4 vCPUs (AMD EPYC).", "Our DFT code, HSE06 single point with band energies (32 atoms, 16 k-points, bands at 4 k-points): 3.1 min on 16 vCPUs (AMD EPYC).", "Our DFT code, r²SCAN single point with band energies (32 atoms, 54 k-points, bands at 4 k-points): 24 s on 4 vCPUs (AMD EPYC).", "Our DFT code, r²SCAN DFPT Γ-point phonons, permittivity and Born charges with their ground state (32 atoms, 24 k-points, further k-points of its own for the field's response): 92 s on 16 vCPUs (AMD EPYC).", "pydefect, finite-size charge corrections, 26 runs: 2 to 4 s each on 4 vCPUs, summing to 60 s.", "Its runs, timed or not, include those on the perfect crystal, and any on an element, but not those behind its hull of competing phases."]}}